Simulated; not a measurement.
{"material": "LaAl₀.₅In₀.₅O₃/SrSnO₃ on DyScO₃(001)", "family": "junctions of perovskite oxides", "design": {"substrate": "DyScO3", "face": "001", "first": "LaAl0.5In0.5O3", "second": "SrSnO3"}, "junction": "LaAl₀.₅In₀.₅O₃/SrSnO₃ on DyScO₃(001)", "structure": "perovskite", "substrate": "DyScO₃", "face": "(001)", "method": {"program": "dft", "version": "0.2.0 for most permittivities and relaxations of superlattices", "settings": "PAW at 520 eV. Each layer is relaxed in r²SCAN as a strained bulk crystal. Its band edges are those of a dielectric-dependent hybrid, which is PBE0 with its share of exact exchange set once to the inverse of the layer's electronic permittivity in r²SCAN. r²SCAN adds the shifts from a finer k-mesh and from spin–orbit coupling. The potentials at the atoms of an r²SCAN superlattice line up the two layers, whose middles are held while the interfaces relax, and the barriers are the mean of its two interfaces'."}, "check_against_measurements": {"summary": "The barrier for holes was compared with five measured junctions (Schafranek et al., 2011; Treske et al., 2015; Baniecki et al., 2017; Kim et al., 2019; Hoffmann et al., 2026), which are too few for a verdict. Two of the five are photoemission values that their authors think 0.3 and 0.4 eV too small, and two more junctions were left out since laboratories disagree. Its mean error was 0.58 eV in a value, more than the measured values' mean size of 0.34 eV, and 0.43 eV in a change between two junctions, which beats predicting no change (0.73 eV) only through one of the five. Two barriers calculated as 1.1 eV were measured as 0.16 and 0.30 eV, and one calculated as −0.54 eV as 0.15 eV. HSE06, which hadn't been chosen beforehand, did better on the same five, with 0.37 eV in a value and 0.16 eV in a change. The barrier for electrons did worse than predicting no change, with a mean error of 1.2 eV on six junctions, whose values were derived from valence offsets and gaps, or from tunnelling fits that their authors call underestimates (Kim et al., 2017 and 2019; Cho et al., 2021). Alloys and the gaps are unchecked.", "properties": {"barrier for holes": {"bar": "missed, with too few cases, an error in a change of 0.43 eV, against a bar of 0.35 and 0.73 for predicting no change, and an error in a value of 0.58 eV, against a bar of 0.17", "least_change_taken_as_resolved": "0.75 eV"}}, "failed": {"barrier for electrons": "an error in a change of 0.83 eV, against a bar of 0.13 and 0.27 for predicting no change"}}, "warnings": "An alloy is one small ordered cell, the interfaces are undoped, and the atoms don't vibrate. Whether a layer could be grown, or would relax its strain, separate or take another structure, is untested. Each bulk layer keeps a centre of inversion, so a ferroelectric is calculated unpolarised. The superlattice's free planes can polarise. In five junctions with a titanate, barring their moves in the plane changed the r²SCAN line-up by up to 0.05 eV. Relaxed in the DFT code's r²SCAN, eleven alloys' lattice constants lay from 0.1% below to 0.8% above the interpolated ones, so an alloy's strains can be out by that much. Two B cations in equal amounts are in rock-salt order, whose gap may be far from a random alloy's. The layers share an AO plane at one interface and a BO₂ plane at the other, and the barriers are the mean of the two. Those planes leave no charge even where the cations' valences differ, so any electron gas is left out.", "definitions": "The barrier for electrons is the second layer's conduction edge less the first's, and that for holes is the first's valence edge less the second's. Of the four methods, the last is the result, and the only one that the check against measurements speaks of. The substrate only sets the lattice in the plane. Strain is positive under tension, against a lattice that in an alloy is interpolated linearly between calculated ones.", "barriers_from_the_first_layer_into_the_second_eV": {"r²SCAN": {"electrons": -2.469, "holes": 0.519}, "HSE06": {"electrons": -2.561, "holes": 0.583}, "dielectric-dependent hybrid": {"electrons": -2.483, "holes": 0.757}, "that hybrid with spin–orbit coupling": {"electrons": -2.484, "holes": 0.763}}, "calculated_alignment": "staggered (type II)", "layers": [{"material": "LaAl₀.₅In₀.₅O₃", "is_an_ordered_model_of_an_alloy": true, "strains_along_the_cell_vectors_in_the_plane_percent": [-0.61, -0.61], "principal_strains_in_the_plane_percent": [-0.61, -0.61], "strain_along_the_growth_percent": 0.95, "mean_bonds_A": {"In–O": 2.144, "Al–O": 1.919}, "mean_B_O_B_angles_degrees": {"in the plane": 153.8, "across the plane": 153.6}, "electronic_permittivity_r2scan": 4.38, "share_of_exact_exchange": 0.228, "orbitals_of_the_edges_r2scan": {"valence": {"O 2p": 0.945, "In 4d": 0.013, "La 5p": 0.026, "La 5d": 0.009}, "conduction": {"O 2s": 0.237, "O 2p": 0.134, "In 5s": 0.242, "Al 3s": 0.063, "La 5s": 0.021, "La 6s": 0.174, "La 5d": 0.029, "La 4f": 0.1}}, "gap_eV": {"r²SCAN": 4.846, "HSE06": 5.816, "dielectric-dependent hybrid": 6.344, "that hybrid with spin–orbit coupling": 6.343}, "structure_before_relaxing_A": {"symbols": ["O", "O", "O", "O", "O", "O", "O", "O", "O", "O", "O", "O", "In", "Al", "Al", "In", "La", "La", "La", "La"], "cell": [[5.567, 0.0, 0.0], [0.0, 5.567, 0.0], [0.0, 0.0, 7.949991]], "positions": [[1.252575, 1.530925, -0.19875], [4.036075, 1.252575, 0.19875], [1.530925, 4.314425, -0.19875], [4.314425, 4.036075, 0.19875], [0.27835, 0.0, 1.987498], [2.50515, 2.7835, 1.987498], [1.252575, 1.530925, 4.173745], [4.036075, 1.252575, 3.776245], [1.530925, 4.314425, 4.173745], [4.314425, 4.036075, 3.776245], [-0.27835, 0.0, 5.962493], [3.06185, 2.7835, 5.962493], [0.0, 0.0, 0.0], [2.7835, 2.7835, 0.0], [0.0, 0.0, 3.974995], [2.7835, 2.7835, 3.974995], [2.7835, 0.0, 1.987498], [0.0, 2.7835, 1.987498], [2.7835, 0.0, 5.962493], [0.0, 2.7835, 5.962493]]}, "structure_after_relaxing_A": {"symbols": ["O", "O", "O", "O", "O", "O", "O", "O", "O", "O", "O", "O", "In", "Al", "Al", "In", "La", "La", "La", "La"], "cell": [[5.567, 0.0, 0.0], [0.0, 5.567, 0.0], [-0.07911, 0.0, 7.996296]], "positions": [[1.205162, 1.666252, 7.645427], [3.882174, 1.261774, 0.363927], [1.605716, 4.305226, 7.632369], [4.282728, 3.900748, 0.350869], [0.435577, 0.10052, 2.116855], [2.308368, 2.88402, 1.881293], [1.059119, 1.521726, 4.362075], [4.028217, 1.117248, 3.647279], [1.459673, 4.449752, 4.349017], [4.428771, 4.045274, 3.634221], [5.052313, -0.10052, 5.879441], [3.179523, 2.68298, 6.115003], [0.0, -0.0, 0.0], [2.7835, 2.7835, -0.0], [-0.039555, -0.0, 3.998148], [2.743945, 2.7835, 3.998148], [2.812555, -0.174462, 1.990607], [-0.06861, 2.609038, 2.007541], [2.675335, 0.174462, 6.005689], [-0.0105, 2.957962, 5.988755]]}}, {"material": "SrSnO₃", "is_an_ordered_model_of_an_alloy": false, "strains_along_the_cell_vectors_in_the_plane_percent": [-2.73, -2.73], "principal_strains_in_the_plane_percent": [-2.73, -2.73], "strain_along_the_growth_percent": 3.01, "mean_bonds_A": {"Sn–O": 2.042}, "mean_B_O_B_angles_degrees": {"in the plane": 153.8, "across the plane": 179.9}, "electronic_permittivity_r2scan": 3.92, "share_of_exact_exchange": 0.255, "orbitals_of_the_edges_r2scan": {"valence": {"O 2p": 0.986, "Sr 4p": 0.009}, "conduction": {"O 2s": 0.257, "O 2p": 0.146, "Sn 5s": 0.509, "Sr 4s": 0.007, "Sr 5s": 0.081}}, "gap_eV": {"r²SCAN": 2.895, "HSE06": 3.839, "dielectric-dependent hybrid": 4.617, "that hybrid with spin–orbit coupling": 4.622}, "structure_before_relaxing_A": {"symbols": ["O", "O", "O", "O", "O", "O", "O", "O", "O", "O", "O", "O", "Sn", "Sn", "Sn", "Sn", "Sr", "Sr", "Sr", "Sr"], "cell": [[5.567, 0.0, 0.0], [0.0, 5.567, 0.0], [0.0, 0.0, 8.229334]], "positions": [[1.252575, 1.530925, -0.205722], [4.036075, 1.252575, 0.205722], [1.530925, 4.314425, -0.205722], [4.314425, 4.036075, 0.205722], [0.278366, 0.0, 2.057334], [2.505134, 2.7835, 2.057334], [1.530925, 1.252575, 4.320389], [4.314425, 1.530925, 3.908945], [1.252575, 4.036075, 4.320389], [4.036075, 4.314425, 3.908945], [-0.278366, 0.0, 6.172001], [3.061866, 2.7835, 6.172001], [0.0, 0.0, 0.0], [2.7835, 2.7835, 0.0], [0.0, 0.0, 4.114667], [2.7835, 2.7835, 4.114667], [2.7835, 0.0, 2.057334], [0.0, 2.7835, 2.057334], [2.7835, 0.0, 6.172001], [0.0, 2.7835, 6.172001]]}, "structure_after_relaxing_A": {"symbols": ["O", "O", "O", "O", "O", "O", "O", "O", "O", "O", "O", "O", "Sn", "Sn", "Sn", "Sn", "Sr", "Sr", "Sr", "Sr"], "cell": [[5.567, 0.0, 0.0], [0.0, 5.567, 0.0], [0.0, 0.00052, 8.337927]], "positions": [[1.068242, 1.715782, 8.33871], [3.851742, 1.068238, -0.000783], [1.715258, 4.499282, 8.33871], [4.498758, 3.851738, -0.000783], [-0.001255, 0.00013, 2.084482], [2.784755, 2.78363, 2.084482], [1.715258, 1.068498, 4.168181], [4.498758, 1.715522, 4.169746], [1.068242, 3.851998, 4.168181], [3.851742, 4.499022, 4.169746], [5.568255, 0.00039, 6.253445], [2.782245, 2.78389, 6.253445], [-0.0, 0.0, -0.0], [2.7835, 2.7835, -0.0], [0.0, 0.00026, 4.168964], [2.7835, 2.78376, 4.168964], [2.783718, 0.00013, 2.084482], [-0.000218, 2.78363, 2.084482], [2.783282, 0.00039, 6.253445], [0.000218, 2.78389, 6.253445]]}}], "superlattice": {"thicknesses_A": {"LaAl₀.₅In₀.₅O₃": 22.0, "SrSnO₃": 27.1}, "atoms_held": [1, 3, 6, 8, 11, 14, 17, 20, 23, 26, 29, 31, 34, 36, 39, 42, 45, 48, 51, 53, 56, 59, 63, 66, 70, 73, 76, 79, 82, 85, 89, 92, 95, 98, 102, 105, 108, 111, 115, 118], "structure_before_relaxing_A": {"symbols": ["O", "O", "O", "O", "O", "O", "O", "O", "O", "O", "O", "O", "O", "O", "O", "O", "O", "O", "O", "O", "O", "O", "O", "O", "O", "O", "O", "O", "O", "O", "O", "O", "O", "In", "In", "In", "Al", "Al", "Al", "Al", "Al", "In", "In", "In", "La", "La", "La", "La", "La", "La", "La", "La", "La", "La", "La", "O", "O", "O", "O", "O", "O", "O", "O", "O", "O", "O", "O", "O", "O", "O", "O", "O", "O", "O", "O", "O", "O", "O", "O", "O", "O", "O", "O", "O", "O", "O", "O", "O", "O", "O", "O", "O", "O", "O", "Sn", "Sn", "Sn", "Sn", "Sn", "Sn", "Sn", "Sn", "Sn", "Sn", "Sn", "Sn", "Sn", "Sr", "Sr", "Sr", "Sr", "Sr", "Sr", "Sr", "Sr", "Sr", "Sr", "Sr", "Sr", "Sr"], "cell": [[5.567, 0.0, 0.0], [0.0, 5.567, 0.0], [-0.217552, 0.00169, 49.088077]], "positions": [[1.066719, 1.667942, 48.737208], [1.205162, 1.666252, 7.645427], [1.126052, 1.666252, 15.641723], [3.803064, 1.261774, 8.360223], [3.723954, 1.261774, 16.356519], [1.467273, 4.306916, 48.72415], [1.605716, 4.305226, 7.632369], [1.526606, 4.305226, 15.628665], [4.203618, 3.900748, 8.347165], [4.124508, 3.900748, 16.343461], [0.435577, 0.10052, 2.116855], [0.356467, 0.10052, 10.113151], [0.277357, 0.10052, 18.109447], [2.308368, 2.88402, 1.881293], [2.229258, 2.88402, 9.877589], [2.150148, 2.88402, 17.873885], [1.059119, 1.521726, 4.362075], [0.980009, 1.521726, 12.358371], [0.900899, 1.521726, 20.354667], [4.028217, 1.117248, 3.647279], [3.949107, 1.117248, 11.643575], [3.869997, 1.117248, 19.639871], [1.459673, 4.449752, 4.349017], [1.380563, 4.449752, 12.345313], [1.301453, 4.449752, 20.341609], [4.428771, 4.045274, 3.634221], [4.349661, 4.045274, 11.630517], [4.270551, 4.045274, 19.626813], [5.052313, 5.46648, 5.879441], [4.973203, 5.46648, 13.875737], [3.179523, 2.68298, 6.115003], [3.100413, 2.68298, 14.111299], [3.021303, 2.68298, 22.107595], [-0.0, 0.0, 0.0], [5.48789, 5.567, 7.996296], [5.40878, 5.567, 15.992592], [2.70439, 2.7835, 7.996296], [2.62528, 2.7835, 15.992592], [5.527445, 5.567, 3.998148], [5.448335, 5.567, 11.994444], [5.369225, 5.567, 19.99074], [2.743945, 2.7835, 3.998148], [2.664835, 2.7835, 11.994444], [2.585725, 2.7835, 19.99074], [2.812555, 5.392538, 1.990607], [2.733445, 5.392538, 9.986903], [2.654335, 5.392538, 17.983199], [5.49839, 2.609038, 2.007541], [5.41928, 2.609038, 10.003837], [5.34017, 2.609038, 18.000133], [2.675335, 0.174462, 6.005689], [2.596225, 0.174462, 14.001985], [-0.0105, 2.957962, 5.988755], [5.47739, 2.957962, 13.985051], [5.39828, 2.957962, 21.981347], [0.850689, 1.715392, 24.075079], [0.850689, 1.715912, 32.413006], [0.85069, 1.716432, 40.750933], [3.63419, 1.068368, 24.073513], [3.63419, 1.068888, 32.41144], [3.63419, 1.069408, 40.749367], [3.63419, 1.069928, 49.087294], [1.497705, 4.498892, 24.075079], [1.497706, 4.499412, 32.413006], [1.497705, 4.499932, 40.750933], [4.281206, 3.851868, 24.073513], [4.281206, 3.852388, 32.41144], [4.281206, 3.852908, 40.749367], [4.281206, 3.853428, 49.087294], [5.348192, 5.56726, 26.158778], [5.348193, 5.56778, 34.496705], [5.348193, 5.5683, 42.834632], [2.567202, 2.78376, 26.158778], [2.567202, 2.78428, 34.496705], [2.567202, 2.7848, 42.834632], [1.497706, 1.068628, 28.242477], [1.497706, 1.069148, 36.580404], [1.497706, 1.069668, 44.918331], [4.281206, 1.715652, 28.244042], [4.281206, 1.716172, 36.581969], [4.281206, 1.716692, 44.919896], [0.850689, 3.852128, 28.242477], [0.850689, 3.852648, 36.580404], [0.850689, 3.853168, 44.918331], [3.63419, 4.499152, 28.244042], [3.63419, 4.499672, 36.581969], [3.63419, 4.500192, 44.919896], [5.350703, 5.567, 21.989814], [5.350703, 5.56752, 30.327741], [5.350703, 5.56804, 38.665668], [5.350703, 5.56856, 47.003595], [2.564692, 2.78402, 30.327741], [2.564692, 2.78454, 38.665668], [2.564692, 2.78506, 47.003595], [5.349448, 5.56713, 24.074296], [5.349448, 5.56765, 32.412223], [5.349448, 5.56817, 40.75015], [2.565948, 2.78363, 24.074296], [2.565948, 2.78415, 32.412223], [2.565948, 2.78467, 40.75015], [2.7835, 2.7835, -0.0], [5.349448, 5.56739, 28.24326], [5.349448, 5.56791, 36.581187], [5.349448, 5.56843, 44.919114], [2.565948, 2.78389, 28.24326], [2.565948, 2.78441, 36.581187], [2.565948, 2.78493, 44.919114], [2.566166, 5.56726, 26.158778], [2.566166, 5.56778, 34.496705], [2.566166, 5.5683, 42.834632], [5.34923, 2.78376, 26.158778], [5.34923, 2.78428, 34.496705], [5.34923, 2.7848, 42.834632], [2.56573, 5.567, 21.989814], [2.56573, 5.56752, 30.327741], [2.56573, 5.56804, 38.665668], [2.56573, 5.56856, 47.003595], [5.349666, 2.78402, 30.327741], [5.349666, 2.78454, 38.665668], [5.349666, 2.78506, 47.003595]]}, "structure_after_relaxing_A": {"symbols": ["O", "O", "O", "O", "O", "O", "O", "O", "O", "O", "O", "O", "O", "O", "O", "O", "O", "O", "O", "O", "O", "O", "O", "O", "O", "O", "O", "O", "O", "O", "O", "O", "O", "In", "In", "In", "Al", "Al", "Al", "Al", "Al", "In", "In", "In", "La", "La", "La", "La", "La", "La", "La", "La", "La", "La", "La", "O", "O", "O", "O", "O", "O", "O", "O", "O", "O", "O", "O", "O", "O", "O", "O", "O", "O", "O", "O", "O", "O", "O", "O", "O", "O", "O", "O", "O", "O", "O", "O", "O", "O", "O", "O", "O", "O", "O", "Sn", "Sn", "Sn", "Sn", "Sn", "Sn", "Sn", "Sn", "Sn", "Sn", "Sn", "Sn", "Sn", "Sr", "Sr", "Sr", "Sr", "Sr", "Sr", "Sr", "Sr", "Sr", "Sr", "Sr", "Sr", "Sr"], "cell": [[5.567, 0.0, 0.0], [0.0, 5.567, 0.0], [-0.217552, 0.00169, 49.088077]], "positions": [[0.793129, 1.803017, 48.865925], [1.205162, 1.666252, 7.645427], [1.118398, 1.675494, 15.638981], [3.803064, 1.261774, 8.360223], [3.713103, 1.259084, 16.359177], [1.605235, 4.547245, 48.868422], [1.605716, 4.305226, 7.632369], [1.529057, 4.313622, 15.629685], [4.203618, 3.900748, 8.347165], [4.126811, 3.901469, 16.347954], [0.409951, 0.090246, 2.139278], [0.356467, 0.10052, 10.113151], [0.258808, 0.108913, 18.09936], [2.331722, 2.854714, 1.98058], [2.229258, 2.88402, 9.877589], [2.159436, 2.884565, 17.862442], [1.068157, 1.507249, 4.386747], [0.980009, 1.521726, 12.358371], [0.868696, 1.5521, 20.303204], [4.033735, 1.117054, 3.689544], [3.949107, 1.117248, 11.643575], [3.879254, 1.127258, 19.677412], [1.460054, 4.442112, 4.371338], [1.380563, 4.449752, 12.345313], [1.257683, 4.417221, 20.274409], [4.424094, 4.040558, 3.674238], [4.349661, 4.045274, 11.630517], [4.255025, 4.063717, 19.696467], [5.052786, 5.459413, 5.896226], [4.973203, 5.46648, 13.875737], [3.185829, 2.680796, 6.145546], [3.100413, 2.68298, 14.111299], [2.960515, 2.765107, 22.084585], [0.015407, -0.030298, -0.062779], [5.48789, 5.567, 7.996296], [5.403288, 5.573469, 15.991004], [2.70439, 2.7835, 7.996296], [2.625631, 2.787102, 15.992231], [5.523628, 5.553384, 4.019138], [5.448335, 5.567, 11.994444], [5.391844, 5.58323, 19.990112], [2.754689, 2.779254, 4.066209], [2.664835, 2.7835, 11.994444], [2.564677, 2.776922, 19.970321], [2.786343, 5.382968, 2.048372], [2.733445, 5.392538, 9.986903], [2.645244, 5.401088, 17.999819], [5.497914, 2.559049, 2.054142], [5.41928, 2.609038, 10.003837], [5.341503, 2.62492, 18.014902], [2.680171, 0.16783, 6.026475], [2.596225, 0.174462, 14.001985], [-0.008479, 2.954847, 6.005291], [5.47739, 2.957962, 13.985051], [5.38651, 2.994926, 21.903191], [0.870055, 1.727888, 23.824385], [0.850689, 1.715912, 32.413006], [0.848055, 1.719184, 40.703859], [3.645191, 1.10008, 24.301211], [3.63419, 1.068888, 32.41144], [3.642526, 1.082439, 40.752047], [3.62674, 1.13555, 49.413752], [1.446257, 4.467533, 23.859619], [1.497706, 4.499412, 32.413006], [1.495722, 4.503172, 40.70421], [4.284794, 3.884827, 24.28359], [4.281206, 3.852388, 32.41144], [4.269144, 3.866441, 40.752467], [4.196207, 3.845805, 49.418469], [5.555537, 5.61226, 26.147989], [5.348193, 5.56778, 34.496705], [5.439052, 5.557652, 42.800926], [2.371624, 2.809023, 26.16256], [2.567202, 2.78428, 34.496705], [2.467537, 2.771978, 42.79341], [1.509382, 1.057139, 28.322629], [1.497706, 1.069148, 36.580404], [1.46514, 1.105679, 44.95265], [4.262272, 1.688043, 28.173958], [4.281206, 1.716172, 36.581969], [4.272077, 1.720326, 44.759492], [0.849923, 3.843193, 28.315089], [0.850689, 3.852648, 36.580404], [0.880867, 3.882005, 44.953643], [3.663919, 4.467623, 28.164712], [3.63419, 4.499672, 36.581969], [3.626977, 4.494934, 44.756839], [5.041718, 5.483897, 21.996855], [5.2966, 5.574647, 30.323921], [5.350703, 5.56804, 38.665668], [5.120013, 5.533199, 46.901003], [2.621652, 2.796874, 30.326788], [2.564692, 2.78454, 38.665668], [2.786554, 2.740882, 46.948192], [5.328052, 5.600975, 24.053916], [5.349448, 5.56765, 32.412223], [5.352076, 5.573405, 40.733809], [2.593113, 2.806678, 24.099682], [2.565948, 2.78415, 32.412223], [2.559214, 2.789771, 40.732047], [2.736669, 2.77291, -0.086513], [5.366373, 5.560156, 28.236048], [5.349448, 5.56791, 36.581187], [5.331264, 5.573658, 44.869731], [2.557182, 2.773699, 28.246495], [2.565948, 2.78441, 36.581187], [2.573252, 2.790031, 44.859426], [2.549498, 5.533443, 26.179295], [2.566166, 5.56778, 34.496705], [2.540264, 5.595724, 42.793402], [5.369702, 2.757188, 26.176282], [5.34923, 2.78428, 34.496705], [5.367816, 2.811777, 42.794031], [2.542746, 5.716409, 21.935377], [2.588395, 5.540092, 30.333391], [2.56573, 5.56804, 38.665668], [2.584617, 5.592461, 46.904713], [5.33369, 2.760348, 30.332517], [5.349666, 2.78454, 38.665668], [5.323907, 2.802966, 46.903389]]}}, "run_times": ["r²SCAN relaxation of a strained layer in the DFT code, 4 runs (20 atoms): 23 to 130 s each on 16 vCPUs (AMD EPYC, Intel Xeon).", "r²SCAN bands and permittivity of a strained layer in the DFT code, 2 runs (20 atoms): 75 to 136 s each on 16 vCPUs (AMD EPYC, Intel Xeon).", "r²SCAN, HSE06, dielectric-dependent hybrid and spin–orbit levels of a strained layer in the DFT code, 2 runs (20 atoms): 179 to 184 s each on 16 vCPUs (AMD EPYC, Intel Xeon).", "r²SCAN relaxation of the superlattice (120 atoms): 271 s on 16 vCPUs (Intel Xeon)."]}